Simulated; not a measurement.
{"formula": "Sc3GeN", "space_group": "P4/mbm", "property": "plasma frequency and Fermi velocity", "method": {"name": "r²SCAN", "program": "The DFT code and BoltzTraP2 26.3.1", "known_error": "In our tests on 28 metals, its plasma frequencies missed the measured ones by 13% in the median and were mostly too high, most of all in the magnets Fe and FeSn, at 1.7 and 2.6 times the measured."}, "notes": ["BoltzTraP2 interpolated the bands from 315 irreducible k-points. The sums over the Fermi surface are at 300 K, without spin–orbit coupling. The plasma frequency is Drude's, unscreened. All electrons are taken to have one mean free path λ, which isn't calculated. Correlations that make electrons heavier are left out.", "These are the figures of the magnetic order that is given, and can change much with that order."], "caution": "The crystal's structure or ground state is in some doubt; see the notes after the results.", "structure": {"cell": {"a": 6.095, "c": 4.446}, "sites": [["Sc", "2a", 0, 0, 0], ["Sc", "4h", 0.2026, 0.7026, 0.5], ["Ge", "2d", 0, 0.5, 0], ["N", "2b", 0, 0, 0.5]], "relaxed_in": "r²SCAN", "starting_structure": "a calculated one, made by putting other elements into a structure from the Materials Project or the Crystallography Open Database and relaxing it with the learned potential PET-OMat"}, "values": {"plasma_frequency_eV": 3.03, "rms_fermi_velocity_1e5_m_per_s": 3.22, "resistivity_times_mean_free_path_1e-16_ohm_m2": 18.5, "lowest_plasma_frequency_eV": 2.97, "highest_plasma_frequency_eV": 3.14, "resistivity_times_mean_free_path_along_best_axis_1e-16_ohm_m2": 16.1, "resistivity_times_mean_free_path_along_worst_axis_1e-16_ohm_m2": 19.9, "spin_polarisation_of_current_percent": -6}, "ground_state": {"method": "r²SCAN", "program": "dft", "energy_above_hull_meV_per_atom": 72, "magnetic_order": "ferromagnetic"}, "notes_on_the_results": {"notes": ["The plasma frequency is 2.97 eV in the ab plane and 3.14 along c, with a root mean square of 3.03.", "The resistivity times λ is 19.9 × 10⁻¹⁶ Ω m² in the ab plane and 16.1 along c, with a harmonic mean of 18.5.", "The mean plasma frequency is 2.08 eV for the majority spin and 2.20 eV for the minority spin, which add in squares. In these sums the two spins have 0.25 and 0.31 states per eV and atom, with root-mean-square velocities of 3.31 and 3.15 × 10⁵ m/s. With one relaxation time, the current's spin polarisation is 6%, in favour of the minority spin.", "The remaining notes are on the crystal's structure and ground state.", "DFT often gives a metal weak moments that the real one lacks, so this one's may not be real."]}, "run_times": {"this_property": ["r²SCAN single point with band energies, 5 runs (10 atoms, 504 k-points, spin-polarised): from 15 s (bands at 58 k-points) to 23 s (bands at 320 k-points) on 16 vCPUs (AMD EPYC), summing to 93 s.", "BoltzTraP2, band interpolation and Boltzmann transport, 3 runs (10 atoms, 11 bands): from 4 s (58 irreducible k-points) to 5 s (315 irreducible k-points) on 4 vCPUs (AMD EPYC), summing to 13 s.", "Together these used 26 vCPU-minutes."]}}